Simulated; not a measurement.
{"formula": "Cs2CrF6", "space_group": "Fm-3m", "property": "magnetocrystalline anisotropy and orbital moments", "method": {"name": "r²SCAN with spin–orbit coupling, by second variation with a local stand-in for r²SCAN's exchange–correlation kernel in the spins' response", "program": "dft", "known_error": "Our tests hardly cover such a crystal, and so don't give its error."}, "notes": ["These values belong to the calculated collinear order, which may well not be the real one, and another order would have others.", "The finest k-mesh has 864 points, with 106 empty bands and a smearing of 0.05 eV.", "By its cubic symmetry the crystal has no anisotropy of second order.", "The remaining notes are on the crystal's structure and ground state.", "In our tests on five chlorides and bromides, the gap in r²SCAN with a U was up to 1.5 eV too narrow. We have tested no fluoride, whose gap may be several eV too narrow.", "r²SCAN+U can choose the wrong magnetic order, or give one to a crystal that really has none."], "caution": "Some of these results are doubtful; see the notes after them.", "values": {"anisotropy_constant_MJ_per_m3": null}, "structure": {"cell": {"a": 8.959}, "sites": [["Cs", "8c", 0.25, 0.25, 0.25], ["Cr", "4a", 0, 0, 0], ["F", "24e", 0.2044, 0, 0]], "relaxed_in": "r²SCAN+U (U = 1 eV on Cr)", "starting_structure": "a calculated one from the Materials Project"}, "ground_state": {"method": "r²SCAN+U", "program": "dft", "energy_above_hull_meV_per_atom": 0, "magnetic_order": "ferromagnetic", "kind_of_order_is_decided_in_this_method": false}, "notes_on_the_results": {"notes": ["The cell in which it was calculated lacks the crystal's cubic symmetry, so the constant below is only that cell's error, and isn't given as a value.", "These values may be far off, even in sign, since it is an insulator whose Cr has 2 of one spin's d orbitals, and none of the other's, over 80% full.", "Spin–orbit coupling is added to the collinear state by second variation. In r²SCAN the spin moments within atomic spheres are Cr 1.62 μB. This calculation leaves out the U, so its moments and gap differ from the ground state's. The net spin moment gives μ₀M = 0.13 T. Without spin–orbit coupling, and on a rough k-mesh, the gap is about 0.8 eV.", "The spins come out lying in the plane at right angles to [111]. Along [111] they cost 0.246 meV per magnetic atom more, so K = −0.219 MJ/m³. In our tests on insulators semilocal functionals have missed by as much as this K, so which direction is easiest is in some doubt. The order has less symmetry than the crystal, and these directions are for one of its domains.", "In meV per magnetic atom, the energy along [1 −1 0] less that along [111] is made of −0.246 from spin–orbit coupling in second variation and +0.000 from the dipolar fields of every atom's moment, an anion's too (without a sample's shape). Half the change in each element's spin–orbit energy is Cs +0.029, Cr −0.236, F −0.039. That splits what two elements cause together equally between them, and would add up to the first part if second order were exact.", "Orbital moments within atomic spheres, in second variation, with the spins along [111] and then along [1 −1 0], and positive where parallel to the atom's spin: Cr −0.021 and −0.043 μB.", "The anisotropy field 2|K|/M would be 4.3 T, but no field, magnetic hardness or energy product is given as a value where μ₀M is under 0.2 T.", "The remaining notes are on the crystal's structure and ground state.", "The magnetic order is undecided, since the lowest states are too close to rank with confidence."]}, "run_times": {"this_property": ["r²SCAN single point with force-theorem magnetic anisotropy, 2 runs (9 atoms, spin-polarised): 26 s (4×4×4 k-mesh) and 35 s (108 k-points) on 4 vCPUs (AMD EPYC).", "r²SCAN single point with force-theorem magnetic anisotropy (9 atoms, 108 k-points, 864-point k-mesh for the non-self-consistent bands, spin-polarised): 29 s on 16 vCPUs (AMD EPYC).", "pymatgen, Ewald sums of magnetic dipoles: 1 s on 4 vCPUs (AMD EPYC).", "Together these used 12 vCPU-minutes."]}}